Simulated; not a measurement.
{"material": "amorphous Sc₂O₃ on monolayer MoTe₂", "family": "amorphous insulators on monolayer channels", "design": {"channel": "MoTe2", "host": "Sc", "guest": null, "share": 0.3, "nitrogen": 0}, "what": "one periodic stack of amorphous Sc₂O₃ and monolayer MoTe₂, with two interfaces", "formula": "Mo12Sc58H8O91Te24", "method": "A stack is periodic, with one perfect trigonal prismatic sheet of 12 formula units between the two faces of a film of the insulator. The film was melted and quenched alone by the learned potential PET-MAD, with every mass set to 25 u, and four hydrogens on each face, which extra anions balance (two H₂O in an oxide). Restraints kept it within 21 Å, the anions apart, and each hydrogen on an anion near its face. That potential, with D3's dispersion, laid the sheet on the film and set the stack's height. Then r²SCAN+rVV10 relaxed its atoms for up to about eight steps at Γ, and r²SCAN at one other k-point lined up the sheet and the film's middle by the potentials at their atoms. The insulator's edges are medians over 6 cells of the glass alone, which PET-MAD quenched and r²SCAN relaxed. They are from PBE0 with 1/ε∞ of exact exchange, in one snapshot of PET-MAD's zero-point and 300 K vibrations. The sheet is cut from the 2H crystal, as r²SCAN+rVV10 relaxes that. Its edges are the free sheet's in HSE06, each moved as spin–orbit coupling moves r²SCAN's. The code is our DFT code, but for the crystal, the spin–orbit shifts and the glass's ε∞, which are VASP's.", "check_against_measurements": {"summary": "This method failed its check, against 20 barriers for holes by photoemission on MoS₂ and WS₂ of one or more layers. A change of insulator was 1.31 eV off (root mean square), where 0.5 was allowed and predicting no change gives 1.28. The values were 1.0 eV off, and the worst, one each of TiO₂ and ZnO, 2.5 eV. Three changes of channel on silica were 0.95 eV off, against 0.57. Six conduction edges by internal photoemission were from 0.4 eV too low to 1.4 eV too high. These figures are from before hydrogen was tethered to the anions in the melt. The channel's gap, which the barrier for electrons subtracts, is unchecked, as are the density, the permittivity and the bonds.", "properties": {}}, "caveats": ["The barriers rest on the dipoles of the film's faces, which the potential and the assumed amount of hydrogen set, and the standard errors leave that out. The potential feels no long-range field, and nothing keeps a film unpolarised. So a stack's barriers are for the film's middle, between faces whose own can differ by 2 eV. An insulator that is grown on a sheet may meet it quite differently, and its screening of the sheet's gap isn't included.", "A stack has a gap if r²SCAN gives it over 0.3 eV at its one k-point. The others are averaged in, and the mean is unsound if they are the majority.", "By our own rule, a cell is partly crystallised if its cations' strongest Bragg peak is over half a perfect crystal's. Glassy ones have 0.15 to 0.4 of it, and some lie between.", "The hybrid's gaps of these glasses can miss those of real films by about 2 eV either way. Silica's is 9.9 eV against a measured 8.9 (Afanas'ev and Stesmans, 2000).", "The quick quench leaves defects in some films, such as molecules of water, or silicon with under four anions."], "this_stack": {"electron_barrier_ev": 2.262, "hole_barrier_ev": 2.142, "r2scan_gap_at_one_k_point_ev": 1.468}, "mean_of_all_stacks": {"electron_barrier_ev": 2.34, "hole_barrier_ev": 2.064, "percent_with_a_gap": 100.0}, "partly_crystallised": false, "strongest_bragg_peak_of_the_cations": 0.206, "closest_pair_across_without_hydrogen": {"atoms": "Te–O", "angstrom": 2.97}, "hydrogens_on_no_anion": 0, "oxygens_with_two_or_more_hydrogens": 0, "quench_ps": 13.8, "structure_from_learned_potential": {"lattice_angstrom": [[12.271, 0.0, 0.0], [-6.135, 10.627, 0.0], [0.0, 0.0, 22.864]], "sites_fractional": [["Mo", 0.1558, 0.6868, 0.0793], ["Te", 0.828, 0.3563, 0.0039], ["Te", 0.826, 0.3566, 0.1606], ["Mo", 0.3205, 0.0216, 0.0809], ["Te", 0.9897, 0.6877, 0.0017], ["Te", 0.9916, 0.6886, 0.159], ["Mo", 0.156, 0.1865, 0.0817], ["Te", 0.8248, 0.8557, 0.0023], ["Te", 0.8255, 0.8551, 0.1602], ["Mo", 0.3244, 0.5239, 0.08], ["Te", 0.9912, 0.1878, 0.0027], ["Te", 0.9905, 0.188, 0.1605], ["Mo", 0.4928, 0.8583, 0.0807], ["Te", 0.157, 0.5202, 0.0012], ["Te", 0.1594, 0.5239, 0.1595], ["Mo", 0.495, 0.3573, 0.082], ["Te", 0.1569, 0.0222, 0.0012], ["Te", 0.1553, 0.021, 0.1601], ["Mo", 0.6605, 0.6888, 0.0812], ["Te", 0.3264, 0.3532, 0.0042], ["Te", 0.325, 0.3575, 0.1569], ["Mo", 0.8243, 0.0217, 0.0816], ["Te", 0.4936, 0.6902, 0.0022], ["Te", 0.4921, 0.6895, 0.1574], ["Mo", 0.662, 0.1887, 0.0816], ["Te", 0.3245, 0.8562, 0.0019], ["Te", 0.3203, 0.8548, 0.1567], ["Mo", 0.8248, 0.5219, 0.0816], ["Te", 0.4919, 0.1875, 0.0058], ["Te", 0.4925, 0.1874, 0.159], ["Mo", 0.9915, 0.8555, 0.0805], ["Te", 0.6589, 0.5215, 0.0025], ["Te", 0.6596, 0.5229, 0.1613], ["Mo", 0.9928, 0.3557, 0.0821], ["Te", 0.6598, 0.0229, 0.0018], ["Te", 0.659, 0.0228, 0.1609], ["O", 0.1234, 0.6616, 0.6657], ["Sc", 0.7667, 0.7781, 0.4657], ["Sc", 0.871, 0.5114, 0.4885], ["O", 0.9583, 0.893, 0.4634], ["O", 0.5034, 0.0574, 0.3325], ["Sc", 0.1149, 0.9411, 0.5082], ["O", 0.6195, 0.8998, 0.3175], ["O", 0.0675, 0.8704, 0.7694], ["O", 0.5201, 0.849, 0.4769], ["O", 0.2952, 0.4218, 0.8776], ["O", 0.8268, 0.3571, 0.4252], ["O", 0.579, 0.0826, 0.6962], ["Sc", 0.5555, 0.3508, 0.7244], ["Sc", 0.1738, 0.718, 0.4385], ["Sc", 0.9231, 0.545, 0.6769], ["Sc", 0.4889, 0.8584, 0.672], ["O", 0.2509, 0.7378, 0.5288], ["O", 0.3329, 0.5431, 0.2836], ["Sc", 0.1523, 0.2928, 0.8243], ["Sc", 0.9804, 0.1633, 0.7041], ["O", 0.1226, 0.11, 0.7088], ["O", 0.6824, 0.3659, 0.5102], ["Sc", 0.3258, 0.0258, 0.395], ["O", 0.1381, 0.2332, 0.2896], ["O", 0.31, 0.2895, 0.7876], ["Sc", 0.8967, 0.4425, 0.3482], ["O", 0.024, 0.1934, 0.4108], ["Sc", 0.6057, 0.6443, 0.7372], ["Sc", 0.9852, 0.8039, 0.383], ["O", 0.7679, 0.7736, 0.7772], ["O", 0.3063, 0.0206, 0.5326], ["O", 0.9977, 0.1987, 0.6182], ["O", 0.8112, 0.5227, 0.3097], ["O", 0.8372, 0.6051, 0.858], ["O", 0.5001, 0.4178, 0.3151], ["O", 0.8176, 0.3443, 0.7982], ["O", 0.7688, 0.2545, 0.6175], ["Sc", 0.6785, 0.3799, 0.5978], ["O", 0.2899, 0.1976, 0.6032], ["O", 0.5855, 0.6423, 0.4725], ["Sc", 0.7076, 0.097, 0.3212], ["Sc", 0.6814, 0.5631, 0.3352], ["O", 0.4679, 0.5994, 0.7977], ["O", 0.5658, 0.053, 0.8317], ["O", 0.2657, 0.3936, 0.6391], ["Sc", 0.1917, 0.0718, 0.7912], ["Sc", 0.4506, 0.435, 0.831], ["Sc", 0.4994, 0.1764, 0.8714], ["O", 0.3591, 0.8928, 0.4287], ["Sc", 0.1626, 0.2524, 0.5766], ["O", 0.6274, 0.4988, 0.7828], ["Sc", 0.199, 0.5347, 0.5345], ["O", 0.1145, 0.3378, 0.7438], ["Sc", 0.3252, 0.3773, 0.2932], ["O", 0.5164, 0.2022, 0.5988], ["Sc", 0.008, 0.45, 0.7837], ["Sc", 0.2028, 0.7923, 0.2921], ["O", 0.1446, 0.3481, 0.5066], ["O", 0.6586, 0.7055, 0.2945], ["O", 0.5269, 0.3542, 0.8796], ["O", 0.1951, 0.6819, 0.354], ["O", 0.1007, 0.4614, 0.6073], ["O", 0.1954, 0.5971, 0.7696], ["O", 0.0186, 0.7344, 0.3018], ["Sc", 0.9435, 0.0504, 0.4725], ["O", 0.3974, 0.3432, 0.4795], ["O", 0.6282, 0.4577, 0.412], ["Sc", 0.3403, 0.0713, 0.6353], ["O", 0.821, 0.139, 0.75], ["O", 0.8664, 0.9687, 0.6972], ["Sc", 0.7067, 0.4107, 0.8398], ["O", 0.9331, 0.8862, 0.6042], ["O", 0.8515, 0.0667, 0.3071], ["Sc", 0.1612, 0.7581, 0.74], ["O", 0.3363, 0.0597, 0.8266], ["O", 0.5892, 0.0799, 0.5177], ["O", 0.7971, 0.7282, 0.3843], ["O", 0.7799, 0.9147, 0.53], ["O", 0.1546, 0.8856, 0.4311], ["O", 0.6351, 0.9448, 0.6171], ["Sc", 0.604, 0.4974, 0.4949], ["O", 0.5754, 0.251, 0.7875], ["O", 0.4737, 0.4507, 0.6952], ["O", 0.9874, 0.9442, 0.3344], ["Sc", 0.4118, 0.2157, 0.5296], ["O", 0.442, 0.6982, 0.3788], ["O", 0.9514, 0.399, 0.7004], ["O", 0.8693, 0.1756, 0.5034], ["Sc", 0.649, 0.2198, 0.453], ["O", 0.0541, 0.4126, 0.3665], ["O", 0.5793, 0.8297, 0.7425], ["O", 0.3887, 0.8129, 0.2842], ["Sc", 0.1948, 0.7896, 0.6027], ["Sc", 0.9373, 0.3113, 0.5802], ["O", 0.3022, 0.4019, 0.381], ["O", 0.6349, 0.6994, 0.6451], ["Sc", 0.4597, 0.0497, 0.7644], ["O", 0.9028, 0.7068, 0.6836], ["Sc", 0.2953, 0.2816, 0.6946], ["O", 0.9821, 0.6053, 0.7659], ["Sc", 0.5004, 0.7094, 0.2954], ["Sc", 0.4077, 0.9165, 0.5153], ["O", 0.1822, 0.9122, 0.6619], ["O", 0.5564, 0.4493, 0.5806], ["Sc", 0.7906, 0.8851, 0.3353], ["O", 0.3218, 0.2056, 0.2626], ["Sc", 0.9931, 0.2345, 0.3245], ["Sc", 0.1598, 0.0808, 0.3115], ["O", 0.2608, 0.1566, 0.3872], ["O", 0.2447, 0.9627, 0.3155], ["O", 0.6623, 0.0762, 0.4082], ["Sc", 0.4659, 0.5399, 0.6176], ["Sc", 0.3855, 0.6943, 0.7691], ["O", 0.0205, 0.3459, 0.8561], ["O", 0.7206, 0.4014, 0.6875], ["O", 0.3987, 0.924, 0.6113], ["O", 0.1243, 0.1203, 0.5076], ["O", 0.358, 0.854, 0.7431], ["O", 0.0559, 0.7778, 0.5533], ["O", 0.7899, 0.6366, 0.5108], ["O", 0.8643, 0.5275, 0.5919], ["O", 0.3856, 0.1706, 0.7091], ["O", 0.3807, 0.585, 0.551], ["Sc", 0.0161, 0.9177, 0.6822], ["Sc", 0.7473, 0.1696, 0.8428], ["Sc", 0.4537, 0.33, 0.3937], ["Sc", 0.8941, 0.7125, 0.7785], ["O", 0.7781, 0.9355, 0.4207], ["O", 0.2427, 0.5852, 0.449], ["O", 0.0814, 0.1142, 0.8348], ["O", 0.4733, 0.1849, 0.4382], ["O", 0.9832, 0.6278, 0.4258], ["O", 0.7949, 0.0246, 0.8541], ["Sc", 0.2092, 0.2696, 0.4414], ["O", 0.8406, 0.2766, 0.3084], ["Sc", 0.6946, 0.9991, 0.4858], ["Sc", 0.7603, 0.8817, 0.6185], ["Sc", 0.7619, 0.2562, 0.7144], ["O", 0.991, 0.4482, 0.5118], ["Sc", 0.4397, 0.6631, 0.4693], ["Sc", 0.4979, 0.8891, 0.3822], ["O", 0.3749, 0.6537, 0.6824], ["Sc", 0.8846, 0.7069, 0.587], ["Sc", 0.2486, 0.5466, 0.3627], ["Sc", 0.9821, 0.3281, 0.4495], ["Sc", 0.6054, 0.0944, 0.6072], ["Sc", 0.7554, 0.9373, 0.7697], ["Sc", 0.1871, 0.4961, 0.6817], ["O", 0.6874, 0.265, 0.8939], ["H", 0.4487, 0.0379, 0.2991], ["H", 0.9375, 0.6519, 0.2977], ["H", 0.4508, 0.8849, 0.2629], ["H", 0.4015, 0.2091, 0.2653], ["H", 0.2935, 0.4884, 0.8989], ["H", 0.0275, 0.3754, 0.8957], ["H", 0.8821, 0.0494, 0.8623], ["H", 0.7991, 0.6379, 0.8844]]}, "structure_after_r2scan": {"lattice_angstrom": [[12.271, 0.0, 0.0], [-6.135, 10.627, 0.0], [0.0, 0.0, 22.864]], "sites_fractional": [["Mo", 0.1578, 0.71, 0.0804], ["Te", 0.8279, 0.3808, 0.0034], ["Te", 0.8261, 0.382, 0.1621], ["Mo", 0.3175, 0.0451, 0.0825], ["Te", 0.9892, 0.7122, 0.0034], ["Te", 0.9895, 0.7121, 0.158], ["Mo", 0.1569, 0.209, 0.0835], ["Te", 0.8231, 0.8795, 0.0025], ["Te", 0.8246, 0.8781, 0.1618], ["Mo", 0.3209, 0.5463, 0.0824], ["Te", 0.9897, 0.212, 0.0061], ["Te", 0.9887, 0.2125, 0.1606], ["Mo", 0.4927, 0.8856, 0.0828], ["Te", 0.158, 0.5451, 0.0016], ["Te", 0.1585, 0.5487, 0.1629], ["Mo", 0.496, 0.3838, 0.0827], ["Te", 0.1563, 0.0475, 0.0016], ["Te", 0.1525, 0.0428, 0.1623], ["Mo", 0.6616, 0.7115, 0.082], ["Te", 0.3251, 0.3777, 0.0061], ["Te", 0.3251, 0.3806, 0.1588], ["Mo", 0.8188, 0.042, 0.083], ["Te", 0.4916, 0.7147, 0.005], ["Te", 0.4933, 0.7143, 0.158], ["Mo", 0.6646, 0.2121, 0.0823], ["Te", 0.3243, 0.8816, 0.0032], ["Te", 0.3186, 0.8799, 0.1586], ["Mo", 0.8201, 0.5433, 0.0816], ["Te", 0.4922, 0.2111, 0.0073], ["Te", 0.4944, 0.2127, 0.1589], ["Mo", 0.9908, 0.8827, 0.081], ["Te", 0.6574, 0.546, 0.0017], ["Te", 0.6595, 0.5468, 0.163], ["Mo", 0.9939, 0.3849, 0.0831], ["Te", 0.6586, 0.0464, 0.0023], ["Te", 0.6584, 0.0475, 0.1635], ["O", 0.1268, 0.6581, 0.666], ["Sc", 0.766, 0.7722, 0.4654], ["Sc", 0.8709, 0.5049, 0.4876], ["O", 0.9581, 0.886, 0.4632], ["O", 0.5016, 0.0493, 0.3324], ["Sc", 0.1168, 0.9369, 0.5073], ["O", 0.6172, 0.894, 0.318], ["O", 0.065, 0.8692, 0.7686], ["O", 0.5209, 0.844, 0.477], ["O", 0.2908, 0.4164, 0.876], ["O", 0.8275, 0.3529, 0.425], ["O", 0.5859, 0.0891, 0.6988], ["Sc", 0.5512, 0.3407, 0.7236], ["Sc", 0.1759, 0.714, 0.4393], ["Sc", 0.9293, 0.5419, 0.676], ["Sc", 0.4834, 0.8418, 0.6716], ["O", 0.2541, 0.733, 0.5287], ["O", 0.3324, 0.5388, 0.2835], ["Sc", 0.1523, 0.2898, 0.8196], ["Sc", 0.9814, 0.1509, 0.7025], ["O", 0.1237, 0.0982, 0.7041], ["O", 0.6808, 0.3583, 0.5111], ["Sc", 0.3286, 0.0221, 0.3943], ["O", 0.1381, 0.2277, 0.2895], ["O", 0.3112, 0.2816, 0.7885], ["Sc", 0.8953, 0.4364, 0.347], ["O", 0.0256, 0.19, 0.4094], ["Sc", 0.6024, 0.6356, 0.7372], ["Sc", 0.9853, 0.7971, 0.3837], ["O", 0.7657, 0.767, 0.7763], ["O", 0.3083, 0.0155, 0.5332], ["O", 0.9974, 0.1896, 0.6168], ["O", 0.8109, 0.5181, 0.3091], ["O", 0.8391, 0.5969, 0.8569], ["O", 0.5002, 0.4139, 0.3162], ["O", 0.8115, 0.3398, 0.7977], ["O", 0.7735, 0.2495, 0.6186], ["Sc", 0.6804, 0.3747, 0.5991], ["O", 0.2911, 0.1916, 0.6016], ["O", 0.5851, 0.6352, 0.4712], ["Sc", 0.7051, 0.0901, 0.3205], ["Sc", 0.6818, 0.5589, 0.3354], ["O", 0.4666, 0.5922, 0.7976], ["O", 0.5681, 0.0518, 0.8318], ["O", 0.2676, 0.3905, 0.6335], ["Sc", 0.1972, 0.0715, 0.7881], ["Sc", 0.4491, 0.4287, 0.8317], ["Sc", 0.4977, 0.1711, 0.8722], ["O", 0.3609, 0.8897, 0.4297], ["Sc", 0.1626, 0.244, 0.5751], ["O", 0.6242, 0.4911, 0.7821], ["Sc", 0.1989, 0.5282, 0.5357], ["O", 0.1352, 0.3185, 0.733], ["Sc", 0.3245, 0.3726, 0.2939], ["O", 0.517, 0.1966, 0.6017], ["Sc", 0.0043, 0.4607, 0.7895], ["Sc", 0.2058, 0.7891, 0.2921], ["O", 0.1441, 0.3422, 0.5065], ["O", 0.6588, 0.7016, 0.294], ["O", 0.5274, 0.3521, 0.8819], ["O", 0.1997, 0.6813, 0.3551], ["O", 0.0934, 0.453, 0.6075], ["O", 0.1944, 0.5649, 0.7727], ["O", 0.0219, 0.7288, 0.3024], ["Sc", 0.9437, 0.0444, 0.4699], ["O", 0.399, 0.3369, 0.4794], ["O", 0.6317, 0.4518, 0.4124], ["Sc", 0.3379, 0.0677, 0.6363], ["O", 0.8263, 0.1348, 0.7488], ["O", 0.8642, 0.9578, 0.6966], ["Sc", 0.7006, 0.4048, 0.84], ["O", 0.9311, 0.8782, 0.6031], ["O", 0.8498, 0.0608, 0.3062], ["Sc", 0.1619, 0.7743, 0.7348], ["O", 0.3351, 0.0514, 0.8274], ["O", 0.5919, 0.0756, 0.5194], ["O", 0.7973, 0.7236, 0.3839], ["O", 0.7796, 0.9095, 0.5294], ["O", 0.1564, 0.8818, 0.4304], ["O", 0.6336, 0.9373, 0.6193], ["Sc", 0.6049, 0.4917, 0.4951], ["O", 0.5663, 0.2465, 0.79], ["O", 0.4691, 0.4426, 0.6953], ["O", 0.9892, 0.9392, 0.3345], ["Sc", 0.4165, 0.2116, 0.5308], ["O", 0.4405, 0.6932, 0.3792], ["O", 0.9641, 0.4022, 0.707], ["O", 0.8703, 0.1708, 0.5011], ["Sc", 0.6507, 0.2139, 0.4537], ["O", 0.0531, 0.409, 0.3647], ["O", 0.5756, 0.8226, 0.7428], ["O", 0.3859, 0.8026, 0.2797], ["Sc", 0.1971, 0.7837, 0.602], ["Sc", 0.9366, 0.3003, 0.5769], ["O", 0.3017, 0.3996, 0.3817], ["O", 0.6313, 0.6928, 0.6456], ["Sc", 0.4606, 0.0445, 0.7654], ["O", 0.9055, 0.7007, 0.6834], ["Sc", 0.2872, 0.2822, 0.6955], ["O", 0.992, 0.6131, 0.7663], ["Sc", 0.4996, 0.7052, 0.2952], ["Sc", 0.4102, 0.9134, 0.5161], ["O", 0.1821, 0.9019, 0.6642], ["O", 0.5567, 0.4417, 0.5809], ["Sc", 0.7912, 0.8796, 0.3345], ["O", 0.3246, 0.2045, 0.2617], ["Sc", 0.9919, 0.2292, 0.3232], ["Sc", 0.1611, 0.0759, 0.3109], ["O", 0.264, 0.154, 0.3861], ["O", 0.2478, 0.9601, 0.3145], ["O", 0.6616, 0.0698, 0.4083], ["Sc", 0.4628, 0.5307, 0.6169], ["Sc", 0.3793, 0.6829, 0.7697], ["O", 0.0111, 0.3322, 0.8522], ["O", 0.723, 0.3965, 0.6885], ["O", 0.4002, 0.9193, 0.6128], ["O", 0.1243, 0.1139, 0.5054], ["O", 0.3543, 0.8457, 0.7433], ["O", 0.059, 0.7744, 0.5531], ["O", 0.7904, 0.6312, 0.5104], ["O", 0.8662, 0.5221, 0.5917], ["O", 0.3788, 0.1599, 0.7114], ["O", 0.3819, 0.5816, 0.5507], ["Sc", 0.0112, 0.9103, 0.6817], ["Sc", 0.7503, 0.1682, 0.8433], ["Sc", 0.4564, 0.3247, 0.3942], ["Sc", 0.8938, 0.7095, 0.7788], ["O", 0.7788, 0.9305, 0.42], ["O", 0.2402, 0.5769, 0.4495], ["O", 0.0781, 0.1111, 0.8276], ["O", 0.4753, 0.179, 0.438], ["O", 0.9845, 0.6247, 0.4261], ["O", 0.7926, 0.0185, 0.8536], ["Sc", 0.2111, 0.2649, 0.4408], ["O", 0.838, 0.2702, 0.3081], ["Sc", 0.6962, 0.9946, 0.4864], ["Sc", 0.7579, 0.8734, 0.6182], ["Sc", 0.7687, 0.2533, 0.7143], ["O", 0.992, 0.4436, 0.5105], ["Sc", 0.4392, 0.6565, 0.4693], ["Sc", 0.4998, 0.8836, 0.3847], ["O", 0.3702, 0.6446, 0.6828], ["Sc", 0.8867, 0.7007, 0.5861], ["Sc", 0.2481, 0.5425, 0.3625], ["Sc", 0.9852, 0.3254, 0.4478], ["Sc", 0.6058, 0.0881, 0.6103], ["Sc", 0.7524, 0.9302, 0.7696], ["Sc", 0.1791, 0.4841, 0.6833], ["O", 0.6865, 0.2594, 0.8946], ["H", 0.4458, 0.0298, 0.2993], ["H", 0.94, 0.6482, 0.2974], ["H", 0.4502, 0.8786, 0.2616], ["H", 0.4058, 0.212, 0.2671], ["H", 0.2917, 0.4917, 0.8883], ["H", 0.0239, 0.3516, 0.8934], ["H", 0.8811, 0.0458, 0.8601], ["H", 0.8124, 0.631, 0.8883]]}, "definitions": "The barrier for holes is the channel's valence edge less the insulator's, and that for electrons is the insulator's conduction edge less the channel's. By our own rule, the glass's valence edge passes over one filled level for every 20 anions, which in oxides usually puts it 0.2 to 0.7 eV under the highest, and with nitrogen can put it further. Its conduction edge passes over up to as many empty levels that are spread over fewer than ten atoms.", "run_times": ["r²SCAN and HSE06 on the channel in our DFT code, 2 runs (3 to 12 atoms): 17 to 235 s each on 16 vCPUs (AMD EPYC, Intel Xeon).", "melt, quench and vibrations of the glass with PET-MAD, 6 runs (105 atoms): 959 to 2,937 s each on 4 vCPUs (AMD EPYC, Intel Xeon).", "r²SCAN relaxation of the glass in our DFT code, 6 runs (105 atoms): 75 to 466 s each on 16 vCPUs (AMD EPYC, Intel Xeon).", "levels of the glass in our DFT code, once with HSE06 and twice with dielectric-dependent PBE0, 6 runs (105 atoms): 253 to 497 s each on 16 vCPUs (AMD EPYC).", "melt and quench of the film with PET-MAD, 16 runs (157 atoms): 1,163 to 3,237 s each on 4 vCPUs (AMD EPYC, Intel Xeon).", "relaxation of the sheet on the film with PET-MAD and D3, 16 runs (193 atoms): 324 to 1,124 s each on 4 vCPUs (AMD EPYC, Intel Xeon).", "r²SCAN+rVV10 relaxation of the stack in our DFT code, 16 runs (193 atoms): 97 to 194 s each on 16 vCPUs (AMD EPYC)."]}